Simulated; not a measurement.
{"series": "recombinative desorption, as the site changes (reaction: H* + H* → H₂(g); crystal: Si; face: (001)-2×1 with rebonded SB steps; cover of the other sites: none; site's atoms: Si and Ge)", "what_changes": "the site", "about": "These values are gathered from the members' own records, and the series may have further members that aren't given here. A pair of members is compared in the methods that have both. The methods disagree on it if two put it in opposite orders, each by more than any stated margin, and it's otherwise too close to tell if one is within that margin. Signs are counted likewise. A percentage is null where the mean size is within the margin. Agreement between methods doesn't show that they're right.", "quantities": [{"quantity": "the barrier from the lowest earlier minimum on the surface to the saddle, in eV", "methods_and_checks": ["Plane-wave PAW DFT on slabs in the DFT code, with no zero-point terms. A learned potential proposed the structures, r²SCAN+rVV10 converged them, and any other method is a single point on those. This sort of step missed our check against measurements. Against 6 measured barriers to the desorption of H₂ from Si, Ge and diamond, and of HCl and HBr from Ge, with zero-point terms added and the lowest of our mechanisms for each, r²SCAN+rVV10 was off by 0.33 eV on average (15% of their mean size), and too high in 4. On the same structures the error was 0.34 eV (15%) in HSE06-D3(BJ), 0.43 eV (19%) in rev-vdW-DF2, 0.49 eV (21%) in RPBE. Of 8 differences over 0.3 eV between those cases, r²SCAN+rVV10 had the right sign in 8, and was off by 0.63 eV (39%) on average. Most of the references rest on desorption peaks with an assumed prefactor, and are uncertain by about 15%. The largest misses, on diamond, are each for one mechanism. RPBE has no dispersion term, so can put a state that dispersion binds, as it does a large adsorbed molecule, far too high. The methods' agreement is therefore also counted without it."], "members": [{"member": "at the two atoms of the upper terrace's last dimer (Si–H and Ge–H)", "note": "Its own record lists a doubt.", "r²SCAN+rVV10": 2.17, "HSE06-D3(BJ)": 2.2, "rev-vdW-DF2": 1.94, "RPBE": 1.97}, {"member": "at two neighbouring rebonded atoms at a step's foot (Si–H and Ge–H)", "note": "Its own record lists a doubt.", "r²SCAN+rVV10": 1.85, "HSE06-D3(BJ)": 1.83, "rev-vdW-DF2": 1.58, "RPBE": 1.62}], "agreement": {"margin": 0.03, "all methods but RPBE": {"on_each_member's_sign": {"agree": 2, "disagree": 0}, "on_each_pair's_order": {"agree": 1, "disagree": 0}}, "all methods": {"on_each_member's_sign": {"agree": 2, "disagree": 0}, "on_each_pair's_order": {"agree": 1, "disagree": 0}}, "HSE06-D3(BJ) against r²SCAN+rVV10": {"on_each_member's_sign": {"agree": 2, "disagree": 0}, "on_each_pair's_order": {"agree": 1, "disagree": 0}, "mean_difference": 0.005, "mean_absolute_difference_as_percent_of_the_mean_size": 1.2, "mean_absolute_difference_in_changes_between_members_as_percent_of_their_mean_size": 15.6}, "rev-vdW-DF2 against r²SCAN+rVV10": {"on_each_member's_sign": {"agree": 2, "disagree": 0}, "on_each_pair's_order": {"agree": 1, "disagree": 0}, "mean_difference": -0.25, "mean_absolute_difference_as_percent_of_the_mean_size": 12.4, "mean_absolute_difference_in_changes_between_members_as_percent_of_their_mean_size": 12.5}, "RPBE against r²SCAN+rVV10": {"on_each_member's_sign": {"agree": 2, "disagree": 0}, "on_each_pair's_order": {"agree": 1, "disagree": 0}, "mean_difference": -0.215, "mean_absolute_difference_as_percent_of_the_mean_size": 10.7, "mean_absolute_difference_in_changes_between_members_as_percent_of_their_mean_size": 9.4}}}, {"quantity": "the largest rise on the whole way from the reactants to the products, any desorption included, in eV", "methods_and_checks": ["Plane-wave PAW DFT on slabs in the DFT code, with no zero-point terms. A learned potential proposed the structures, r²SCAN+rVV10 converged them, and any other method is a single point on those. This sort of step missed our check against measurements. Against 6 measured barriers to the desorption of H₂ from Si, Ge and diamond, and of HCl and HBr from Ge, with zero-point terms added and the lowest of our mechanisms for each, r²SCAN+rVV10 was off by 0.33 eV on average (15% of their mean size), and too high in 4. On the same structures the error was 0.34 eV (15%) in HSE06-D3(BJ), 0.43 eV (19%) in rev-vdW-DF2, 0.49 eV (21%) in RPBE. Of 8 differences over 0.3 eV between those cases, r²SCAN+rVV10 had the right sign in 8, and was off by 0.63 eV (39%) on average. Most of the references rest on desorption peaks with an assumed prefactor, and are uncertain by about 15%. The largest misses, on diamond, are each for one mechanism. RPBE has no dispersion term, so can put a state that dispersion binds, as it does a large adsorbed molecule, far too high. The methods' agreement is therefore also counted without it."], "members": [{"member": "at the two atoms of the upper terrace's last dimer (Si–H and Ge–H)", "note": "Its own record lists a doubt.", "r²SCAN+rVV10": 2.17, "HSE06-D3(BJ)": 2.2, "rev-vdW-DF2": 1.94, "RPBE": 1.97}, {"member": "at two neighbouring rebonded atoms at a step's foot (Si–H and Ge–H)", "note": "Its own record lists a doubt.", "r²SCAN+rVV10": 1.85, "HSE06-D3(BJ)": 1.83, "rev-vdW-DF2": 1.58, "RPBE": 1.62}], "agreement": {"margin": 0.03, "all methods but RPBE": {"on_each_member's_sign": {"agree": 2, "disagree": 0}, "on_each_pair's_order": {"agree": 1, "disagree": 0}}, "all methods": {"on_each_member's_sign": {"agree": 2, "disagree": 0}, "on_each_pair's_order": {"agree": 1, "disagree": 0}}, "HSE06-D3(BJ) against r²SCAN+rVV10": {"on_each_member's_sign": {"agree": 2, "disagree": 0}, "on_each_pair's_order": {"agree": 1, "disagree": 0}, "mean_difference": 0.005, "mean_absolute_difference_as_percent_of_the_mean_size": 1.2, "mean_absolute_difference_in_changes_between_members_as_percent_of_their_mean_size": 15.6}, "rev-vdW-DF2 against r²SCAN+rVV10": {"on_each_member's_sign": {"agree": 2, "disagree": 0}, "on_each_pair's_order": {"agree": 1, "disagree": 0}, "mean_difference": -0.25, "mean_absolute_difference_as_percent_of_the_mean_size": 12.4, "mean_absolute_difference_in_changes_between_members_as_percent_of_their_mean_size": 12.5}, "RPBE against r²SCAN+rVV10": {"on_each_member's_sign": {"agree": 2, "disagree": 0}, "on_each_pair's_order": {"agree": 1, "disagree": 0}, "mean_difference": -0.215, "mean_absolute_difference_as_percent_of_the_mean_size": 10.7, "mean_absolute_difference_in_changes_between_members_as_percent_of_their_mean_size": 9.4}}}, {"quantity": "the reaction energy, in eV", "methods_and_checks": ["Plane-wave PAW DFT on slabs in the DFT code, with no zero-point terms. A learned potential proposed the structures, r²SCAN+rVV10 converged them, and any other method is a single point on those. This sort of step missed our check against measurements. Against 6 measured barriers to the desorption of H₂ from Si, Ge and diamond, and of HCl and HBr from Ge, with zero-point terms added and the lowest of our mechanisms for each, r²SCAN+rVV10 was off by 0.33 eV on average (15% of their mean size), and too high in 4. On the same structures the error was 0.34 eV (15%) in HSE06-D3(BJ), 0.43 eV (19%) in rev-vdW-DF2, 0.49 eV (21%) in RPBE. Of 8 differences over 0.3 eV between those cases, r²SCAN+rVV10 had the right sign in 8, and was off by 0.63 eV (39%) on average. Most of the references rest on desorption peaks with an assumed prefactor, and are uncertain by about 15%. The largest misses, on diamond, are each for one mechanism. RPBE has no dispersion term, so can put a state that dispersion binds, as it does a large adsorbed molecule, far too high. The methods' agreement is therefore also counted without it."], "members": [{"member": "at the two atoms of the upper terrace's last dimer (Si–H and Ge–H)", "note": "Its own record lists a doubt.", "r²SCAN+rVV10": 1.57, "HSE06-D3(BJ)": 1.59, "rev-vdW-DF2": 1.25, "RPBE": 1.13}, {"member": "at two neighbouring rebonded atoms at a step's foot (Si–H and Ge–H)", "note": "Its own record lists a doubt.", "r²SCAN+rVV10": 1.78, "HSE06-D3(BJ)": 1.76, "rev-vdW-DF2": 1.43, "RPBE": 1.29}], "agreement": {"margin": 0.03, "all methods but RPBE": {"on_each_member's_sign": {"agree": 2, "disagree": 0}, "on_each_pair's_order": {"agree": 1, "disagree": 0}}, "all methods": {"on_each_member's_sign": {"agree": 2, "disagree": 0}, "on_each_pair's_order": {"agree": 1, "disagree": 0}}, "HSE06-D3(BJ) against r²SCAN+rVV10": {"on_each_member's_sign": {"agree": 2, "disagree": 0}, "on_each_pair's_order": {"agree": 1, "disagree": 0}, "mean_difference": 0.0, "mean_absolute_difference_as_percent_of_the_mean_size": 1.2, "mean_absolute_difference_in_changes_between_members_as_percent_of_their_mean_size": 19.0}, "rev-vdW-DF2 against r²SCAN+rVV10": {"on_each_member's_sign": {"agree": 2, "disagree": 0}, "on_each_pair's_order": {"agree": 1, "disagree": 0}, "mean_difference": -0.335, "mean_absolute_difference_as_percent_of_the_mean_size": 20.0, "mean_absolute_difference_in_changes_between_members_as_percent_of_their_mean_size": 14.3}, "RPBE against r²SCAN+rVV10": {"on_each_member's_sign": {"agree": 2, "disagree": 0}, "on_each_pair's_order": {"agree": 1, "disagree": 0}, "mean_difference": -0.465, "mean_absolute_difference_as_percent_of_the_mean_size": 27.8, "mean_absolute_difference_in_changes_between_members_as_percent_of_their_mean_size": 23.8}}}]}